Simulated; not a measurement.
{"formula": "Ca6Rh2N", "space_group": "P2_1/c", "property": "Bader charges", "method": {"name": "r²SCAN, with Bader's analysis of the density", "program": "our DFT code", "known_error": "In our tests on over 100 crystals, our DFT code's and VASP's mean charges of an element differed by 0.01 e in the median, and by about 0.3 e at most, in perchlorates, where our DFT code's match a calculation with all the electrons."}, "notes": ["A Bader charge is not an oxidation state: in a salt it's usually smaller, and in an alloy it also counts how the atoms share the space.", "Our own script averages the atoms' charges, and gives any maximum of the density on a bond between two like atoms of a non-metal or metalloid to those atoms.", "Electrons between the atoms, as in an electride, count as an atom's unless the density has a maximum there."], "values": {"mean_charges_e": {"Ca": 1.24, "Rh": -2.71, "N": -2.01}, "mean_basin_volumes_Å3": {"Ca": 16.8, "Rh": 52.7, "N": 19.6}}, "structure": {"cell": {"a": 6.549, "b": 7.356, "c": 11.341, "beta": 124.18}, "sites": [["Ca", "4e", 0.1168, 0.0401, 0.2388], ["Ca", "4e", 0.2113, 0.7063, 0.0594], ["Ca", "4e", 0.3638, 0.1567, 0.0601], ["Rh", "4e", 0.2828, 0.1019, 0.7505], ["N", "2a", 0, 0, 0]], "relaxed_in": "r²SCAN", "starting_structure": "a calculated one from the Alexandria database"}, "ground_state": {"method": "r²SCAN", "program": "our DFT code", "energy_above_hull_meV_per_atom": 45, "magnetic_order": "none"}, "run_times": {"this_property": ["Our DFT code, r²SCAN single point with Bader charges (18 atoms, 200 k-points): 14 s on 16 vCPUs (AMD EPYC)."]}}